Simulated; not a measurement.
{"formula": "Bi2O2(C4O4)", "space_group": "C2/m", "property": "infrared spectrum", "method": {"name": "r²SCAN+rVV10, from the harmonic vibrations at Γ and the Born charges, with the response to a field in r²SCAN", "program": "dft", "known_error": "In our tests of r²SCAN on 200 measured infrared and Raman lines of 41 crystals, half of the frequencies were within 1.6% and nine in ten within 7%, soft ones worst, but no intensity was compared with a measurement."}, "notes": ["By symmetry, the optical modes are 10Ag + 8Bg, seen in Raman spectra alone; and 7Au + 8Bu, seen in infrared spectra alone.", "Only a few kinds of bond are examined in naming a mode's motion, so it may also stretch others.", "The lines are at their harmonic, transverse frequencies. Stability away from Γ wasn't calculated. Intensities are areas, averaged over directions and for a mole of the formula as it's written. A relative one has the largest as 100, and is null where symmetry forbids the line. Brackets give the direction of the field that is absorbed. Only the main shares of the kinetic energy are given.", "The values leave out spin–orbit coupling.", "The remaining notes are on the crystal's structure and ground state.", "Without spin–orbit coupling, a wide gap in r²SCAN+rVV10 of an oxide of Bi is typically within about 10% of the measured edge of absorption."], "values": {"infrared_active_lines": 15, "strongest_line_cm-1": 1507, "its_intensity_km_per_mol": 5278, "total_intensity_km_per_mol": 13976, "highest_polar_longitudinal_frequency_cm-1": 1626, "lines": [{"frequency_cm-1": 51, "symmetry": "Bg", "relative_intensity": null, "raman_active": true, "kinetic_energy": "O 93%"}, {"frequency_cm-1": 84, "symmetry": "Ag", "relative_intensity": null, "raman_active": true, "kinetic_energy": "Bi 98%"}, {"frequency_cm-1": 90, "symmetry": "Bu (⊥ b)", "relative_intensity": 0, "raman_active": false, "kinetic_energy": "O 43%, C 38%, Bi 19%", "motion": "shifts C₄O₄ groups"}, {"frequency_cm-1": 91, "symmetry": "Bg", "relative_intensity": null, "raman_active": true, "kinetic_energy": "Bi 89%"}, {"frequency_cm-1": 119, "symmetry": "Bu (⊥ b)", "relative_intensity": 3, "raman_active": false, "kinetic_energy": "O 44%, C 36%, Bi 19%", "motion": "shifts C₄O₄ groups"}, {"frequency_cm-1": 124, "symmetry": "Ag", "relative_intensity": null, "raman_active": true, "kinetic_energy": "O 80%", "motion": "turns C₄O₄ groups"}, {"frequency_cm-1": 131, "symmetry": "Bg", "relative_intensity": null, "raman_active": true, "kinetic_energy": "O 86%", "motion": "turns C₄O₄ groups"}, {"frequency_cm-1": 132, "symmetry": "Au (∥ b)", "relative_intensity": 5, "raman_active": false, "kinetic_energy": "O 69%, C 26%"}, {"frequency_cm-1": 148, "symmetry": "Au (∥ b)", "relative_intensity": 7, "raman_active": false, "kinetic_energy": "O 71%, C 17%"}, {"frequency_cm-1": 167, "symmetry": "Ag", "relative_intensity": null, "raman_active": true, "kinetic_energy": "Bi 92%"}, {"frequency_cm-1": 213, "symmetry": "Bg", "relative_intensity": null, "raman_active": true, "kinetic_energy": "O 82%", "motion": "turns C₄O₄ groups"}, {"frequency_cm-1": 234, "symmetry": "Bu (⊥ b)", "relative_intensity": 0, "raman_active": false, "kinetic_energy": "C 51%, O 49%", "motion": "bends C₄O₄ groups"}, {"frequency_cm-1": 237, "symmetry": "Au (∥ b)", "relative_intensity": 7, "raman_active": false, "kinetic_energy": "O 91%"}, {"frequency_cm-1": 258, "symmetry": "Bu (⊥ b)", "relative_intensity": 50, "raman_active": false, "kinetic_energy": "O 93%", "motion": "stretches Bi–O"}, {"frequency_cm-1": 339, "symmetry": "Ag", "relative_intensity": null, "raman_active": true, "kinetic_energy": "O 99%", "motion": "bends C₄O₄ groups"}, {"frequency_cm-1": 378, "symmetry": "Au (∥ b)", "relative_intensity": 0, "raman_active": false, "kinetic_energy": "O 89%", "motion": "bends C₄O₄ groups"}, {"frequency_cm-1": 400, "symmetry": "Bu (⊥ b)", "relative_intensity": 4, "raman_active": false, "kinetic_energy": "O 89%", "motion": "bends C₄O₄ groups"}, {"frequency_cm-1": 542, "symmetry": "Ag", "relative_intensity": null, "raman_active": true, "kinetic_energy": "O 99%", "motion": "stretches Bi–O"}, {"frequency_cm-1": 554, "symmetry": "Bu (⊥ b)", "relative_intensity": 8, "raman_active": false, "kinetic_energy": "O 93%", "motion": "stretches Bi–O"}, {"frequency_cm-1": 562, "symmetry": "Ag", "relative_intensity": null, "raman_active": true, "kinetic_energy": "O 100%", "motion": "stretches Bi–O"}, {"frequency_cm-1": 627, "symmetry": "Bg", "relative_intensity": null, "raman_active": true, "kinetic_energy": "C 87%", "motion": "bends C₄O₄ groups"}, {"frequency_cm-1": 645, "symmetry": "Ag", "relative_intensity": null, "raman_active": true, "kinetic_energy": "C 87%", "motion": "bends C₄O₄ groups"}, {"frequency_cm-1": 657, "symmetry": "Bg", "relative_intensity": null, "raman_active": true, "kinetic_energy": "O 73%, C 27%", "motion": "bends C₄O₄ groups"}, {"frequency_cm-1": 755, "symmetry": "Ag", "relative_intensity": null, "raman_active": true, "kinetic_energy": "O 76%, C 24%", "motion": "stretches C–C symmetrically"}, {"frequency_cm-1": 788, "symmetry": "Au (∥ b)", "relative_intensity": 0, "raman_active": false, "kinetic_energy": "C 96%", "motion": "bends C₄O₄ groups"}, {"frequency_cm-1": 851, "symmetry": "Bg", "relative_intensity": null, "raman_active": true, "kinetic_energy": "C 83%, O 17%", "motion": "bends C₄O₄ groups"}, {"frequency_cm-1": 1085, "symmetry": "Au (∥ b)", "relative_intensity": 2, "raman_active": false, "kinetic_energy": "C 66%, O 34%", "motion": "stretches C–C"}, {"frequency_cm-1": 1118, "symmetry": "Ag", "relative_intensity": null, "raman_active": true, "kinetic_energy": "C 99%", "motion": "stretches C–C antisymmetrically"}, {"frequency_cm-1": 1120, "symmetry": "Bu (⊥ b)", "relative_intensity": 2, "raman_active": false, "kinetic_energy": "C 73%, O 27%", "motion": "stretches C–C"}, {"frequency_cm-1": 1504, "symmetry": "Bu (⊥ b)", "relative_intensity": 74, "raman_active": false, "kinetic_energy": "C 73%, O 27%", "motion": "stretches C–O"}, {"frequency_cm-1": 1507, "symmetry": "Au (∥ b)", "relative_intensity": 100, "raman_active": false, "kinetic_energy": "C 75%, O 25%", "motion": "stretches C–O"}, {"frequency_cm-1": 1602, "symmetry": "Bg", "relative_intensity": null, "raman_active": true, "kinetic_energy": "C 74%, O 26%", "motion": "stretches C–O"}, {"frequency_cm-1": 1812, "symmetry": "Ag", "relative_intensity": null, "raman_active": true, "kinetic_energy": "C 77%, O 23%", "motion": "stretches C–O"}]}, "structure": {"cell": {"a": 9.633, "b": 7.889, "c": 4.295, "beta": 95.43}, "sites": [["Bi", "4i", 0.1463, 0, 0.2928], ["C", "8j", 0.0569, 0.4071, 0.1263], ["O", "4i", 0.0743, 0, 0.766], ["O", "8j", 0.1317, 0.305, 0.2895]], "relaxed_in": "r²SCAN+rVV10", "starting_structure": "a calculated one from the Open Quantum Materials Database"}, "ground_state": {"method": "r²SCAN+rVV10", "program": "dft", "energy_above_hull_meV_per_atom": 274, "magnetic_order": "none"}, "notes_on_the_results": {"notes": ["The Born charges, as means over directions and each element's atoms, are 4.41 for Bi, 0.97 for C and −2.12 for O. A line's dipole needn't follow from the mean Born charges, since their principal values run from 3.17 to 5.35 for Bi, from −1.21 to 4.00 for C and from −4.45 to −0.47 for O."]}, "run_times": {"this_property": ["r²SCAN+rVV10 finite-difference Γ-point phonons with their ground state (12 atoms, 120 k-points): 67 s on 16 vCPUs (AMD EPYC).", "r²SCAN DFPT permittivity and Born charges with their ground state (12 atoms, 120 k-points, further k-points of its own for the field's response): 14 s on 16 vCPUs (AMD EPYC).", "Together these used 22 vCPU-minutes."]}}